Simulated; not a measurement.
{"formula": "CsAcGeO4", "space_group": "P2_1/m", "property": "Bader charges", "method": {"name": "r²SCAN, with Bader's analysis of the density", "program": "our DFT code", "known_error": "In our tests on over 100 crystals, our DFT code's and VASP's mean charges of an element differed by 0.01 e in the median, and by about 0.3 e at most, in perchlorates, where our DFT code's match a calculation with all the electrons."}, "notes": ["A Bader charge is not an oxidation state: in a salt it's usually smaller, and in an alloy it also counts how the atoms share the space.", "Our own script averages the atoms' charges, and gives any maximum of the density on a bond between two like atoms of a non-metal or metalloid to those atoms.", "The values leave out spin–orbit coupling.", "The remaining notes are on the crystal's structure and ground state.", "The gap in r²SCAN is typically 20 to 30% too narrow, by our tests."], "values": {"mean_charges_e": {"Cs": 0.88, "Ac": 2.31, "Ge": 2.33, "O": -1.38}, "mean_basin_volumes_Å3": {"Cs": 37.6, "Ac": 22.6, "Ge": 8.1, "O": 17.9}}, "structure": {"cell": {"a": 6.216, "b": 5.932, "c": 8.124, "beta": 105.91}, "sites": [["Cs", "2e", 0.2093, 0.25, 0.4316], ["Ac", "2e", 0.2673, 0.25, 0.9457], ["Ge", "2e", 0.7341, 0.25, 0.8348], ["O", "2e", 0.9095, 0.25, 0.6996], ["O", "2e", 0.9126, 0.25, 0.047], ["O", "4f", 0.4496, 0.5185, 0.1816]], "relaxed_in": "r²SCAN", "starting_structure": "a calculated one from the Alexandria database"}, "ground_state": {"method": "r²SCAN", "program": "our DFT code", "energy_above_hull_meV_per_atom": 34, "magnetic_order": "none"}, "notes_on_the_results": {"notes": ["The basins leave out 3% of the cell, where the density is under 0.001 electrons per bohr³."]}, "run_times": {"this_property": ["Our DFT code, r²SCAN single point with Bader charges (14 atoms, 150 k-points): 11 s on 16 vCPUs (AMD EPYC)."]}}